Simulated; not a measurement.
{"property": "formation energy and charge levels of a defect in a 2D semiconductor or insulator", "host": "monolayer MoSe₂ (2H)", "formula": "MoSe2", "defect": "Nb on a site of Mo beside an adatom of H", "symbol": "Nb_Mo–H_ad", "series": ["Atoms on a site of Mo, beside an adatom of H, in monolayer MoSe₂, with what is put in changing", "Monolayers with Nb on the site of a cation beside H as an adatom, with the host changing"], "method": "Plane-wave PAW DFT in our DFT code, on a free-standing monolayer that repeats only in its plane, with no symmetry and no vibrations. r²SCAN+rVV10 made 107 rough relaxations in a cell of 48 sites at one k-point, from different sites, remade bonds, random moves and net spins, and from the lowest neutral shapes among 120 relaxations in the learned potential PET-MAD and in another. r²SCAN+rVV10 relaxed the lowest few at each charge in the main cell of 108 sites at Γ, and HSE06, which has no dispersion here, relaxed the lowest few of those, and each charge's shape at the next. r²SCAN+rVV10 also tried HSE06's lowest. rev-vdW-DF2 relaxed only r²SCAN+rVV10's lowest, or failing that HSE06's. Each of these three functionals has its own lattice, which is held. Forces were brought under 0.025 eV/Å. The charges from −2 to +2 were tried. The screened hybrid is a single point on HSE06's structure. It is r²SCAN with a share of exact exchange that follows the sheet's calculated screening, from 6% at short range to 100% at long range. Spin–orbit coupling is only in the values that name it, which are single points with any moment along the normal. Each listed charge's lowest state in the main cell was tested by our DFT code's search for lower electronic states. A charged cell is corrected to a lone defect by our own form of the dielectric-slab correction (after Komsa and others, Phys. Rev. X 4, 031044), with r²SCAN+rVV10's static polarisabilities and the far atoms' potentials.", "lab_check_and_known_error": "This kind missed its lab check for levels, sites and ionisation energies, and passed it for the type of doping. The levels were measured by tunnelling in Mo and W dichalcogenides on substrates, while these sheets are free, and are themselves uncertain by 0.1 to 0.35 eV. With spin–orbit shifts added, HSE06's one-electron levels missed 21 measured depths by 0.30 eV on average (14% of the gap, against a mark of 10%), mostly by being shallower, and ordered 87% of clearly different pairs rightly. Its charge transition levels missed 12 by 0.29 eV (15%), the screened hybrid's by 0.27 (14%), and both ordered only 55% rightly. HSE06 had the measured type of doping in 24 of 26 cases, and the site, shape or spin in 10 of 14, some of them measured on thicker crystals, and two hosts' ionisation energies missed by 3% on average. Before doubtful measurements were set aside those were 25 of 29, 10 of 15 and, for three hosts, 6%. No formation energy was checked against a measurement. In r²SCAN+rVV10, and mostly in Mo and W dichalcogenides, a cell about twice as large moved formation energies and levels by 0.02 eV on average (under 1% of the mean energy or gap), though a shallow carrier's can move by 0.2. In that functional VASP repeated 49 formation energies to 0.02 eV on average (0.7% of their mean size), and 99 levels to under 0.01 eV (0.3% of the gap). In 59 cases from across this kind, a search with three times the starts found an HSE06 state that was over 0.1 eV lower (4% of a typical gap) at 10 of 195 charges, by up to 0.85 eV, though at none in a Mo or W dichalcogenide.", "definitions": "A defect counts as named while its guests stay near their sites and no other atom leaves its own by most of a bond. Other defects of the same atoms, such as swaps, weren't searched in full. Charge transition levels are thermodynamic, between the lowest shapes and spins found at each charge, and include the weakly screened energy of charging a sheet in vacuum. Of the band gaps, only the screened hybrid's and G₀W₀'s have that energy too, so a level just beyond another method's edge (a negative depth) can be inside a free sheet's gap. The screened hybrid's depths can be a few tenths of an eV too large, as its gap is mostly wider than G₀W₀'s and lacks spin–orbit coupling. A substrate or a dielectric would narrow the gap, and make donors and acceptors shallower. A carrier spreads over the cell if its mean weight on the outer half of the atoms is over 60% of that on all. A charge that is only such a carrier isn't counted, and a method that doesn't hold a charge has no value for its levels. A defect that is positive at mid-gap acts as a donor, and one that is negative as an acceptor, while a neutral one may still be a deep trap. There two charges are given where a level lies within 0.1 eV, and a neutral defect's spread carrier counts as given up. The screening length is 2π times the in-plane polarisability. One-electron levels are Kohn–Sham eigenvalues above that method's valence band, aligned by the far atoms with no charge correction. They're among the ten bands on either side of the last filled one, less those that spread over the cell. Without spin or spin–orbit coupling each holds two electrons. HSE06's solid reservoirs have r²SCAN+rVV10's cells, which are scaled to its own minimum unless they hold layers, chains or molecules. In a limit that is rich in one of the host's elements, the monolayer sets the other's, and no further compound is considered. A method in which the monolayer is unstable against its elements has no such limits. Heights count from the bent sheet, and nearest atoms are in Å from the defect's middle, with z along the normal. Moments are Hirshfeld's. A small v is a vacancy.", "notes": ["In HSE06 and r²SCAN+rVV10 neutral Nb_Mo–H_ad is metastable, since the same atoms are lower as another defect, which is described at the end. No barrier between them was calculated, and no other neutral value is of that form.", "At the charge +2, r²SCAN+rVV10 didn't hold a further hole at the defect.", "At the charge +1, r²SCAN+rVV10 didn't hold a further hole at the defect.", "In HSE06 the level to the charge -2 lies well inside the conduction band, and isn't listed.", "In HSE06 the charge -1 is stable over less than 0.15 eV, which is within the method's error."], "host_values": {"lattice_constants_Å": {"HSE06": [3.281], "r²SCAN+rVV10": [3.304], "rev-vdW-DF2": [3.304]}, "bonds_in_HSE06_Å": {"Mo–Se": [2.51]}, "band_gap_eV": {"HSE06": 1.98, "screened hybrid": 2.44, "r²SCAN+rVV10": 1.57, "rev-vdW-DF2": 1.49, "r²SCAN+rVV10 with spin–orbit coupling": 1.46, "G₀W₀ from r²SCAN, on HSE06's structure": 2.18}, "valence_band_from_the_vacuum_eV": {"HSE06": -5.72, "screened hybrid": -5.99, "r²SCAN+rVV10": -5.58, "rev-vdW-DF2": -5.53, "r²SCAN+rVV10 with spin–orbit coupling": -5.48}, "static_screening_length_in_r²SCAN+rVV10_Å": 49.5, "carriers_trapped_by_the_perfect_sheet": {"about": "In the same cells and methods, the sheet with no defect was searched for a pair of holes or of electrons that traps itself, from joined atoms and broken bonds, and in HSE06 for a single carrier, from a few distortions. A positive depth means that they are lower trapped than in the band, and a negative one that the state is metastable. No barrier to trapping was calculated, and none of this was checked against a measurement.", "states": [{"carriers": "an electron", "structure_in_HSE06": "No bond is made or broken. The largest moment is 0.53 μB, on Mo.", "transition": "(0/-1)", "below_the_conduction_band_eV": {"HSE06": -0.29, "screened hybrid": -0.07}}]}, "formation_energy_eV_per_formula_unit": {"HSE06": -2.31, "r²SCAN+rVV10": -2.05, "rev-vdW-DF2": -1.85}}, "formation_energy_when_neutral_eV": {"caution": "Some of these results are doubtful; see the notes after them.", "from bcc Nb, H₂ gas and bcc Mo": {"HSE06": -0.11, "r²SCAN+rVV10": -0.05, "rev-vdW-DF2": 0.1}, "on the two limits": "They are lower bounds, since a guest's own compounds with the host's elements may form first, which can raise them by several eV.", "Mo-rich, with Nb from bcc Nb and H from H₂ gas": {"HSE06": -0.11, "r²SCAN+rVV10": -0.05, "rev-vdW-DF2": 0.1}, "Se-rich, with Nb from bcc Nb and H from H₂ gas": {"HSE06": -2.42, "r²SCAN+rVV10": -2.09, "rev-vdW-DF2": -1.74}, "notes_on_the_results": {"caution": ["At the charge 0 the same atoms were 0.8 eV lower as another defect, in HSE06, which isn't counted."]}}, "energy_to_part_it_into_its_two_neutral_defects_eV": {"HSE06": 1.38, "r²SCAN+rVV10": 1.29, "rev-vdW-DF2": 1.29}, "charge_with_the_Fermi_level_at_mid_gap": {"HSE06": "0", "screened hybrid": "0", "r²SCAN+rVV10": "0", "rev-vdW-DF2": "0"}, "charges_stable_within_the_gap": {"HSE06": [0, -1], "screened hybrid": [0, -1]}, "charge_transition_levels": [{"transition": "(0/-1)", "caution": "Some of these results are doubtful; see the notes after them.", "from_the_vacuum_eV": {"HSE06": -3.83, "screened hybrid": -3.87, "r²SCAN+rVV10": -3.88, "rev-vdW-DF2": -3.85, "r²SCAN+rVV10 with spin–orbit coupling": -3.88}, "above_the_valence_band_eV": {"HSE06": 1.89, "screened hybrid": 2.12, "r²SCAN+rVV10": 1.7, "rev-vdW-DF2": 1.69, "r²SCAN+rVV10 with spin–orbit coupling": 1.6}, "below_the_conduction_band_eV": {"HSE06": 0.09, "screened hybrid": 0.32, "r²SCAN+rVV10": -0.13, "rev-vdW-DF2": -0.19, "r²SCAN+rVV10 with spin–orbit coupling": -0.14}, "notes_on_the_results": {"caution": ["At the charge 0 the same atoms were 0.8 eV lower as another defect, in HSE06, which isn't counted. At the charge -1 the same atoms were 0.6 eV lower as another defect, in r²SCAN+rVV10's rough search, which isn't counted."]}}], "agreement_of_the_methods": "HSE06, r²SCAN+rVV10 and rev-vdW-DF2 all put the formation energy from the elements within 0.15 eV of zero. HSE06, screened hybrid, r²SCAN+rVV10 and rev-vdW-DF2 agree on its charge at mid-gap. From the vacuum, the 4 functionals' (0/-1) levels span 0.05 eV, or 3% of HSE06's gap.", "states": [{"charge": 0, "method": "HSE06", "net_spin_μB": 0, "structure": "One Nb lies on a site of Mo, with 1 H at 1.91 Å, 6 Se at 2.56 (×3), 2.59 (×2) and 2.71 Å and 6 Mo at 3.31 Å. One H lies 1.88 Å along the normal and 0.46 Å sideways from a site of Mo, with 1 Se at 1.64 Å and 1 Nb at 1.91 Å. The Nb and the H are 1.92 Å apart.", "Bader_charges_e": ["Nb +1.46", "H -0.07"], "one_electron_levels_in_the_gap_eV": {"HSE06": [], "r²SCAN+rVV10 with spin–orbit coupling": []}, "nearest_atoms": ["Nb 0.00 -0.23 0.06", "H 0.00 0.23 1.92", "Se 0.00 1.86 1.79", "Se -1.73 -1.23 1.70", "Se 1.73 -1.23 1.70", "Se 0.00 1.71 -1.61", "Se 1.67 -1.19 -1.63", "Se -1.67 -1.19 -1.63", "Mo 1.66 2.63 0.05", "Mo -1.66 2.63 0.05", "Mo 1.65 -3.09 0.02", "Mo -1.65 -3.09 0.02", "Mo 3.31 -0.23 0.03", "Mo -3.31 -0.23 0.03", "Se -3.31 1.67 1.68", "Se 3.31 1.67 1.68"], "next_states_found": [{"higher_by_eV": {"HSE06": 0.12}, "net_spin_μB": 0, "structure": "One Nb lies 0.09 Å sideways from a site of Mo, with 6 Se at 2.54 (×3), 2.55 (×2) and 2.58 Å and 6 Mo at 3.24 (×2), 3.30 (×2) and 3.44 (×2) Å. One H lies 1.35 Å beyond the sheet's outer plane of atoms, in line with a site of Se along the normal, with 1 Se at 1.47 Å. The Nb and the H are 3.73 Å apart."}]}, {"charge": -1, "method": "HSE06", "net_spin_μB": 1, "structure": "One Nb lies on a site of Mo, with 6 Se at 2.56 (×5) and 2.63 Å and 6 Mo at 3.30 (×5) and 3.37 Å. One H lies 1.19 Å beyond the sheet's outer plane of atoms, leaning from its nearest atom, with 1 Se at 1.52 Å. The Nb and the H are 3.31 Å apart.", "largest_moments_μB": ["Mo 0.80", "H 0.08", "Se 0.08", "Mo -0.08", "Mo -0.06"], "Bader_charges_e": ["Nb +1.48", "H -0.09"], "one_electron_levels_in_the_gap_eV": {"HSE06": ["0.43: up, filled, 54% on Mo, 34% on Se, 9% on H", "1.91: down, empty, 56% on Mo, 33% on Se, 9% on H"], "r²SCAN+rVV10 with spin–orbit coupling": ["0.49: filled", "1.41: empty"]}, "charge_correction_eV": 0.71, "nearest_atoms": ["Nb 0.30 0.82 0.08", "H -0.30 -0.82 2.89", "Se -1.29 -0.21 1.91", "Se -1.37 -0.16 -1.60", "Se 1.95 -0.15 -1.62", "Se 0.30 2.73 -1.63", "Se 0.29 2.78 1.71", "Se 2.01 -0.15 1.71", "Se 0.32 -3.01 1.69", "Mo -1.35 -2.05 0.08", "Mo -1.35 3.68 0.01", "Mo 1.95 3.68 0.02", "Mo 3.61 0.81 0.03", "Mo 1.95 -2.05 0.04", "Mo -3.06 0.86 -0.09", "Se -3.02 -2.99 1.69"], "next_states_found": [{"higher_by_eV": {"HSE06": 0.01}, "net_spin_μB": 1, "structure": "One Nb lies on a site of Mo, with 6 Se at 2.56 Å and 6 Mo at 3.30 Å. One H lies 1.15 Å beyond the sheet's outer plane of atoms, leaning from its nearest atom, with 1 Se at 1.52 Å. The Nb and the H are 3.77 Å apart."}, {"higher_by_eV": {"HSE06": 0.26}, "net_spin_μB": 1, "structure": "One Nb lies 0.06 Å along the normal from a site of Mo, with 6 Se at 2.54 (×3), 2.56 (×2) and 2.75 Å and 6 Mo at 3.29 (×4) and 3.33 (×2) Å. One H lies 1.16 Å beyond the sheet's outer plane of atoms, leaning from its nearest atom, with 1 Se at 1.58 Å. The Nb and the H are 4.33 Å apart."}]}], "lowest_neutral_shapes_of_the_search": [{"method": "r²SCAN+rVV10, roughly, in the small cell", "above_the_lowest_eV": 0.0, "net_spin_μB": 0, "structure": "One Nb lies on a site of Mo, with 1 H at 1.91 Å, 6 Se at 2.57 (×3), 2.60 (×2) and 2.72 Å and 6 Mo at 3.32 Å. One H lies 1.87 Å along the normal and 0.45 Å sideways from a site of Mo, with 1 Se at 1.66 Å and 1 Nb at 1.91 Å. The Nb and the H are 1.91 Å apart."}, {"method": "r²SCAN+rVV10, roughly, in the small cell", "above_the_lowest_eV": 0.04, "net_spin_μB": 0, "structure": "One Nb lies on a site of Mo, with 1 H at 1.83 Å, 6 Se at 2.57 (×3) and 2.63 (×3) Å and 6 Mo at 3.32 Å. One H lies 1.84 Å along the normal from a site of Mo, with 1 Nb at 1.83 Å. The Nb and the H are 1.83 Å apart."}, {"method": "r²SCAN+rVV10, roughly, in the small cell", "above_the_lowest_eV": 0.13, "net_spin_μB": 0, "structure": "One Nb lies 0.08 Å sideways from a site of Mo, with 6 Se at 2.56 (×5) and 2.59 Å and 6 Mo at 3.26 (×2), 3.32 (×2) and 3.45 (×2) Å. One H lies 1.36 Å beyond the sheet's outer plane of atoms, in line with a site of Se along the normal, with 1 Se at 1.48 Å. The Nb and the H are 3.75 Å apart."}, {"method": "r²SCAN+rVV10, roughly, in the small cell", "above_the_lowest_eV": 0.18, "net_spin_μB": 0, "structure": "One Nb lies on a site of Mo, with 6 Se at 2.57 Å and 6 Mo at 3.31 (×4), 3.33 and 3.35 Å. One H lies 0.16 Å beyond the sheet's outer plane of atoms, bridging two atoms, with 1 Se at 1.67 Å and 1 Mo at 1.82 Å. The Nb and the H are 3.58 Å apart."}], "the_same_neutral_atoms_as_another_defect": {"lower_by_eV": {"HSE06": 0.75, "r²SCAN+rVV10": 0.79}, "method": "HSE06", "net_spin_μB": 0, "structure": "One Nb lies on a site of Mo, with 1 H at 1.98 Å, 6 Se at 2.55 (×2) and 2.58 (×4) Å and 6 Mo at 3.28 (×2) and 3.31 (×4) Å. One H lies in the sheet's middle plane, in a hollow, with 2 Mo at 1.88 Å and 1 Nb at 1.98 Å. The Nb and the H are 1.99 Å apart."}, "run_times": ["r²SCAN+rVV10 single point in our DFT code (48 atoms): 16 s on 4 vCPUs (AMD EPYC).", "r²SCAN+rVV10 rough relaxations of the search, up to eight in turn, in our DFT code, 21 runs (49 atoms): 100 to 4,522 s each on 4 vCPUs (AMD EPYC, Intel Xeon).", "relaxations with a learned potential, and not DFT (49 atoms): 4 s on one shared H100.", "relaxations with the learned potential PET-MAD, and not DFT (49 atoms): 80 s on 16 vCPUs (Intel Xeon).", "r²SCAN+rVV10 single point in our DFT code, 5 runs (108 to 109 atoms): 47 to 95 s each on 16 vCPUs (AMD EPYC, Intel Xeon).", "r²SCAN+rVV10 relaxation in our DFT code, 18 runs (109 atoms): 63 to 385 s each on 16 vCPUs (AMD EPYC, Intel Xeon).", "HSE06 single point in our DFT code (108 atoms): 20 s on one H200.", "HSE06 relaxation in our DFT code, 7 runs (109 atoms): 12 to 25 s each on one H200.", "HSE06 relaxation in our DFT code, 3 runs (109 atoms): 471 to 966 s each on 16 vCPUs (Intel Xeon).", "r²SCAN+rVV10 search for a lower electronic state in our DFT code, 4 runs (109 atoms): 513 to 909 s each on 16 vCPUs (AMD EPYC, Intel Xeon).", "HSE06 search for a lower electronic state in our DFT code, 3 runs (109 atoms): 54 to 63 s each on one H200.", "screened hybrid single point in our DFT code (108 atoms): 43 s on one H200.", "screened hybrid single point with a search for a lower electronic state in our DFT code, 2 runs (109 atoms): 53 to 121 s each on one H200.", "rev-vdW-DF2 single point in our DFT code (108 atoms): 37 s on 16 vCPUs (AMD EPYC).", "rev-vdW-DF2 relaxation with a search for a lower electronic state in our DFT code, 3 runs (109 atoms): 87 to 218 s each on 16 vCPUs (AMD EPYC).", "r²SCAN+rVV10 spin–orbit single point in our DFT code (108 atoms): 20 s on one H200.", "r²SCAN+rVV10 spin–orbit single point with a search for a lower electronic state in our DFT code, 2 runs (109 atoms): 20 to 44 s each on one H200.", "HSE06 search for a lower electronic state in our DFT code, 2 runs (109 atoms): 3,675 to 6,752 s each on 32 vCPUs (AMD EPYC 9755, Intel Xeon).", "screened hybrid single point with a search for a lower electronic state in our DFT code (109 atoms): 4,143 s on 32 vCPUs (Intel Xeon).", "r²SCAN+rVV10 spin–orbit single point with a search for a lower electronic state in our DFT code (109 atoms): 632 s on 32 vCPUs (Intel Xeon)."]}